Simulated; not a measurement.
{"formula": "EuZnGe", "space_group": "P6_3/mmc", "property": "Bader charges", "method": {"name": "r²SCAN, with Bader's analysis of the density", "program": "our DFT code", "known_error": "In our tests on over 100 crystals, our DFT code's and VASP's mean charges of an element differed by 0.01 e in the median, and by about 0.3 e at most, in perchlorates, where our DFT code's match a calculation with all the electrons."}, "notes": ["A Bader charge is not an oxidation state: in a salt it's usually smaller, and in an alloy it also counts how the atoms share the space.", "Our own script averages the atoms' charges, and gives any maximum of the density on a bond between two like atoms of a non-metal or metalloid to those atoms.", "Electrons between the atoms, as in an electride, count as an atom's unless the density has a maximum there.", "The remaining notes are on the crystal's structure and ground state.", "r²SCAN puts Eu's filled 4f levels too high, which narrows the gap of a compound of divalent Eu or closes it, and its volume can be 5% too small.", "r²SCAN can choose the wrong magnetic order in a metal."], "values": {"mean_charges_e": {"Eu": 1.35, "Zn": -0.16, "Ge": -1.18}, "mean_basin_volumes_Å3": {"Eu": 20.9, "Zn": 19.1, "Ge": 28.2}}, "structure": {"cell": {"a": 4.279, "c": 8.6}, "sites": [["Eu", "2a", 0, 0, 0], ["Zn", "2c", "1/3", "2/3", 0.25], ["Ge", "2d", "1/3", "2/3", 0.75]], "relaxed_in": "r²SCAN", "starting_structure": "a calculated one from the Materials Project"}, "ground_state": {"method": "r²SCAN", "program": "our DFT code", "energy_above_hull_meV_per_atom": 0, "magnetic_order": "ferromagnetic"}, "run_times": {"this_property": ["Our DFT code, r²SCAN single point with Bader charges (6 atoms, 864 k-points, spin-polarised): 42 s on 4 vCPUs (AMD EPYC)."]}}